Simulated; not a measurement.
{"formula": "CuInS2", "space_group": "I-42d", "property": "point defect", "of": {"defect": "Cu on In's site"}, "method": {"name": "r²SCAN supercell at one k-point, searched from several starting structures in PBEsol, corrected for its size, and set against HSE06's band edges", "program": "VASP 6.6.1, with our DFT code for the band edges and the permittivity, and pydefect 0.10.1 for the correction", "known_error": "This sort of defect wasn't checked systematically, but donors' levels deeper than 0.1 eV were 0.4 eV from measured ones on average, and anion vacancies' 0.6 eV; formation energies were 0.5 eV off for Schottky and Frenkel pairs, nearly all in halides, and a like calculation of neutral oxygen vacancies was 0.8 eV off."}, "notes": ["Charges from +2 to −4 were calculated, in a supercell of 48 atoms whose images lie 10.4 Å apart. There, at one mean-value k-point, away from Γ, VASP relaxed 18 defect structures with PBEsol, and then, with r²SCAN, the best at each charge that the defect held. A relaxation stops, often at its first step in the second functional, once it is predicted to gain under 4 meV more in the first or 8 meV in the second, and that gain is counted. One that runs out of steps may have up to 50 meV left. The size correction (after Kumagai and Oba) uses a static permittivity of 11.0 to 11.5 by axis, from our DFT code's perturbation theory with r²SCAN. That functional gives this crystal a direct gap of only 0.36 eV, so the permittivity is a rough one, from a coarse k-mesh that avoids the points of high symmetry.", "Where Cu has a partly filled d or f shell, its levels are less sure, since r²SCAN misplaces such a shell.", "Each charge's spin was chosen in PBEsol, at a k-point that splits degenerate levels, so a higher one may be the true one. Only the nearest neighbours are listed, so longer bonds may be left out.", "The remaining notes are on the crystal's structure and ground state.", "r²SCAN puts Cu's and Ag's filled d levels too high, so such a compound's gap is typically 0.6 to 1.1 eV too narrow, and can close."], "caution": "Some of these results are doubtful; see the notes after them.", "structure": {"cell": {"a": 5.522, "c": 11.131}, "sites": [["Cu", "4a", 0, 0, 0], ["In", "4b", 0, 0, 0.5], ["S", "8d", 0.2217, 0.25, 0.125]], "relaxed_in": "r²SCAN", "starting_structure": "a measured one from the Crystallography Open Database"}, "values": {"host_band_gap_eV": 1.19, "stable_charges": null, "transition_levels": [{"charges": "0/-1", "above_valence_band_eV": null, "below_conduction_band_eV": null}], "formation_energy_with_fermi_level_at_valence_band_top_eV": {"0": null, "-1": null, "-2": 2.25}, "formation_energy_with_fermi_level_in_mid_gap_eV": null, "growth_for_these_energies": {"favours_the_defect": "most", "chemical_potentials_from_elements_at_0_K_eV": {"Cu": -0.59, "In": -1.86}, "in_equilibrium_with": ["solid Cu₂InS₃ from Alexandria"]}, "opposite_growth": {"chemical_potentials_from_elements_at_0_K_eV": {"Cu": 0.0, "In": -0.25}, "in_equilibrium_with": ["solid InS from the Materials Project"], "adds_to_formation_energy_eV": 1.02}, "unpaired_electrons": {"0": 2, "-1": 1}}, "ground_state": {"method": "r²SCAN", "program": "our DFT code", "energy_above_hull_meV_per_atom": 0, "magnetic_order": "none"}, "notes_on_the_results": {"notes": ["Aligned by the mean electrostatic potential, HSE06's valence-band top lies 0.69 eV below r²SCAN's, and its conduction-band bottom 0.13 eV above r²SCAN's, whose gap is 0.38 eV with the supercell's settings. Unless it is said below, a deep level stays put while those edges move, so its depth changes by that edge's shift.", "At a charge of −1, with one unpaired electron and 31% of the atoms' spin on two Cu, it has 4 S at 2.32 Å, where In had 4 S at 2.49 Å. At a charge of 0, with two unpaired electrons, it has 4 S at 2.31 Å, where In had 4 S at 2.49 Å.", "The following capture's numbers are only for information, and aren't settled, since the energy of one of its two charges isn't. At a charge of −1 the defect can capture a hole from the valence-band top, which frees 0.75 eV. The atoms then move, by 0.8 amu^½ Å in mass-weighted distance, and give 0.07 eV to phonons, so the emission peaks at 0.68 eV. Of that relaxation, 0.05 eV is the correction for the cell's size, mostly for the ions' polarisation beyond it. The motion and its forces are only those within the cell. They relax too little within the cell for the phonons' energy to be told from noise, but by a classical estimate the band is 0.14 eV wide at half its height at 300 K. As it came, that energy is 31 meV, for a Huang–Rhys factor of 2.3, which is only for information. The two states' parabolas cross 1.6 eV up, which is the classical barrier to capture without light. Any error in HSE06's gap passes into these energies. With so little relaxation the barrier can't be told from noise either. In our tests in GaN, this method's emission peaks were 0.15 to 0.9 eV too low.", "This method gives each carrier all of its band edge's move from r²SCAN to HSE06, or none of it, though a carrier may really take a part. Carriers that several atoms near the defect share are given none, which may leave the calculated state too low at a charge of +1, 0 and −1. Carriers in a wide orbital are given all of it, which raises the calculated state by 2.7 eV at a charge of +2 and 1.4 eV at +1, and may be too much. So the energy at a charge of +2, +1, 0 or −1 turns on that, and isn't settled. That leaves the list of stable charges, the formation energy in mid-gap and the level (0/−1) unsettled.", "The closed shell at a charge of −2 didn't come out stable, but may be, since in r²SCAN the size correction and the valence-band top's move to HSE06's come to over two thirds of its level's height.", "These numbers aren't settled, and are only for information. The charges that came out stable are 0 and −1. With the Fermi level at the valence-band top, the formation energy came out at 2.67 eV at a charge of +2, 1.31 eV at +1, 0.25 eV at 0 and 1.00 eV at −1. Counted from the valence-band top, the runs put the level (0/−1) at 0.75 eV. In mid-gap the formation energy came out at 0.25 eV."]}, "run_times": {"this_property": ["Our DFT code, r²SCAN single point (8 atoms, 75 k-points): 6 s on 4 vCPUs (AMD EPYC).", "Our DFT code, HSE06 single point (8 atoms, 5×5×5 k-mesh): 32 s on 16 vCPUs (AMD EPYC).", "Our DFT code, r²SCAN single point with band energies (8 atoms, 147 k-points, bands at 4 k-points): 9 s on 4 vCPUs (AMD EPYC).", "Our DFT code, r²SCAN DFPT permittivity and Born charges with their ground state (8 atoms, 75 k-points): 8.7 min on 4 vCPUs (AMD EPYC).", "Our DFT code, r²SCAN DFPT Γ-point phonons with their ground state (8 atoms, 75 k-points): 4.8 min on 16 vCPUs (AMD EPYC).", "pydefect, finite-size charge corrections, 23 runs: 2 to 3 s each on 4 vCPUs, summing to 48 s.", "Its runs, timed or not, include those on the perfect crystal, and any on an element, but not those behind its hull of competing phases."]}}